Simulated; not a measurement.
{"fragment": "NH2", "formula": "H2N", "covered_by": "O*, 12 in the cell, or 11.9 a nm²", "face": "Rh(111)", "about": "Part of a network of reactions for the thermal atomic layer deposition of Rh on itself. The slab was cut from the crystal at rev-vdW-DF2's lattice (a = 3.811 Å), and is 6.6 Å thick, with its lowest 50% of atoms held. In rev-vdW-DF2's tests of this slab with Cl, CO and an adatom, a finer k-mesh than the energies' moved an energy of adsorption by up to 0.01 eV (0.6%), a wider cell (where the site was the same) by 0.04 eV (2.1%), and more held layers by 0.06 eV (3.0%), where the percentages are of those energies' mean size. The clean slab has no moment in rev-vdW-DF2, but r²SCAN+rVV10 has a magnetic state that is 3 meV an atom lower, which isn't used.", "method": "Plane-wave PAW DFT in our DFT code. rev-vdW-DF2 made the structures and vibrations, from starts that learned potentials proposed, and r²SCAN+rVV10, optB88-vdW and RPBE are single points on those structures. optB88-vdW is close kin to rev-vdW-DF2, so their agreement shows little. RPBE has no dispersion, so it binds large fragments too weakly, to the slab and to each other. A star marks what is adsorbed. Energies are electronic, with no zero-point energy unless they say so. PET-MAD ran with D3 dispersion. The slab is Rh64, with its lowest 32 atoms held, in a cell of 1.01 nm² by 22.5 Å, with a dipole correction. Its k-mesh is 2×2 shifted for structures and 3×3 shifted for energies, which are extrapolated from a Gaussian smearing of 0.2 eV. Each energy had a search for lower electronic states. rev-vdW-DF2's also tested for a magnet, and the other methods have spin only where it found one. In a bond or a structure the slab's atoms are marked (s) and the layer's (l), and z is from the slab's highest atom under the layer alone. Atoms count as bonded within 1.22 times the sum of their covalent radii plus 0.1 Å, and hollows of different stacking aren't told apart. Wavenumbers are with the slab held still, so by the reduced mass the stretch of a bond to one of its atoms is too low, by up to about half where that atom is much the lighter. The layer is held still too, so the stretch of a heavy atom's bond to one of its light atoms can be several times too low. The layer's copies are spectators, and whatever the equation names is added to them. Every structure has that same count, which stay whole on the slab but are arranged anew, and its energy is taken against the layer alone, as its own search arranged it, which needn't be the lowest way. What is added can squeeze the spectators into the rest of a small cell, which can cost more than on a wide face at this coverage. Only a metal atom that is added, bare or in a complex, may bond to spectators, and not if one of its ligands is their like. Any other bond to one counts as another species, and so as another step. Whether such a layer would form, or last at a process's temperature, isn't tested here.", "the_layer_alone_in_rev-vdW-DF2": {"copies_by_their_bonds": {"O to 3 Rh": 12}}, "known_errors": ["Against 9 binding energies of H, O and small molecules on Ru, Rh and Ir, derived from measurements, the mean absolute error was 0.33 eV (29% of the mean size) in rev-vdW-DF2, 0.49 (43%) in r²SCAN+rVV10, 0.33 (29%) in optB88-vdW and 0.29 (25%) in RPBE. In rev-vdW-DF2, all of them were too strong. RPBE's error is mostly that of NH₃ and two alkanes, which it binds too weakly or not at all. In rev-vdW-DF2, 7 differences between them of over 0.2 eV (0.61 on average) were 25% off, and 100% had the right sign. So rev-vdW-DF2 missed our pass mark (0.2 eV and 25%, with differences under 50% off and 85% right in sign). Trends between faces are barely tested. No measured case had a halogen, a precursor or a large ligand, or was on Mo or a compound.", "That check is of clean faces. Among spectators only two values were checked, water's binding among O on Ru and CO's barrier to burning among O on Rh (with 0.44 of a layer, against the measured 0.5), and the mean absolute error was 0.18 eV (20% of the mean size) in rev-vdW-DF2, 0.33 (37%) in r²SCAN+rVV10, 0.18 (21%) in optB88-vdW and 0.27 (30%) in RPBE. These are too few for a pass.", "A lower arrangement may exist. A fragment that is no step's reactant has seldom had such a start.", "Of 161 random states and tops on covered faces, a search twice as long from another seed found one lower by over 0.1 eV for 29 (18%), by 1.12 eV at most, and only a higher one for 25. It found one for 1 of the 2 that had none.", "In 14 random cases with no spin in the narrower cells, VASP's r²SCAN+rVV10 gave the saddles' heights over their two ends within 0.008 eV of this program's on average (1.0% of their mean size), and 0.04 eV at worst."], "search": "The learned potential PET-MAD relaxed 72 starts, and then 32 changes to the lowest. Some were set aside, as it bonded to a spectator (14 starts). Another learned potential relaxed the lowest again. DFT relaxed 4 of the proposed structures.", "reaction": "NH3(g) → NH2* + 0.5 H2(g)", "its_energy_eV": {"covered": {"rev-vdW-DF2": 0.17, "r²SCAN+rVV10": 0.05, "optB88-vdW": 0.16, "RPBE": 0.76, "range": "0.71 eV, 249% of their mean size (0.12 eV without RPBE)", "signs": "agree"}, "clean": {"rev-vdW-DF2": -0.48, "r²SCAN+rVV10": -0.57, "optB88-vdW": -0.48, "RPBE": 0.08}}, "rise_from_the_clean_face_eV": {"rev-vdW-DF2": 0.65, "r²SCAN+rVV10": 0.62, "optB88-vdW": 0.64, "RPBE": 0.68, "range": "0.06 eV, 9% of their mean size (0.03 eV without RPBE)", "signs": "agree"}, "in_rev-vdW-DF2": {"bonded": "N to 2 Rh", "bonded_on_the_clean_face": "N to 2 Rh", "bonds_to_the_slab_Å": {"N1–Rh(s)": [2.04, 2.04]}, "own_bonds_Å": {"N1–H2": 1.03, "N1–H3": 1.03}, "bader_charge_e": -0.1, "bader_charges_e": {"N1": -0.91, "H2": 0.4, "H3": 0.41}, "work_function_eV": {"the_layer_alone": 6.73, "with_it": 6.05}, "wavenumbers_cm-1": "227 363 514 693 739 815 1505 3315 3412", "to_the_nearest_spectators_Å": ["H3–O(l) 2.64", "H3–O(l) 2.65", "N1–O(l) 2.79"], "structure_Å": "N1 0.00 0.00 1.57; H2 0.01 -0.82 2.19; H3 0.00 0.86 2.14; Rh(s) -1.26 -0.10 -0.03; Rh(s) 1.26 -0.10 -0.03; O(l) -1.36 2.92 1.19; O(l) 1.36 2.92 1.18; O(l) -2.61 -0.89 1.15"}, "run_times": ["a search for a fragment's layers with the learned potential PET-MAD (84 atoms): 712 s on 16 vCPUs (AMD EPYC).", "anneals by molecular dynamics, and relaxations with a learned potential, and not DFT (76 atoms): 110 s on one shared H100.", "relaxations with a learned potential, and not DFT, 2 runs (76 to 79 atoms): 1 s each on one shared H100.", "rev-vdW-DF2 relaxation of a slab in our DFT code, 8 runs (76 to 79 atoms): 27 to 126 s each on 16 vCPUs (AMD EPYC, Intel Xeon).", "rev-vdW-DF2 single point on a slab in our DFT code, with a search for lower electronic states, 3 runs (76 to 79 atoms): 16 to 710 s each on 16 vCPUs (AMD EPYC, Intel Xeon).", "a search for a fragment's poses with the learned potential PET-MAD (67 atoms): 59 s on 16 vCPUs (AMD EPYC).", "a search for a fragment's poses among spectators with the learned potential PET-MAD (79 atoms): 147 s on 16 vCPUs (Intel Xeon).", "r²SCAN+rVV10 single point on a slab in our DFT code, with a search for lower electronic states, 2 runs (76 to 79 atoms): 114 to 282 s each on 16 vCPUs (AMD EPYC, Intel Xeon).", "optB88-vdW single point on a slab in our DFT code, with a search for lower electronic states, 2 runs (76 to 79 atoms): 37 to 62 s each on 16 vCPUs (AMD EPYC).", "RPBE single point on a slab in our DFT code, with a search for lower electronic states, 2 runs (76 to 79 atoms): 30 to 59 s each on 16 vCPUs (AMD EPYC, Intel Xeon).", "rev-vdW-DF2 force constants of an adsorbate by finite differences in our DFT code (79 atoms): 632 s on 16 vCPUs (Intel Xeon)."]}